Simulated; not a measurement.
{"formula": "K2H2Se", "space_group": "C2/c", "property": "phonon spectrum", "method": {"name": "harmonic phonons by finite displacements in r²SCAN", "program": "Our DFT code for the forces and phonopy 4.13 for the dynamical matrices, with our own scripts for the force constants, their interpolation and the sums", "known_error": "In our tests of r²SCAN, 11 of 136 crystals with a measured structure had an imaginary mode, and in 7 crystals whose lowest mode was at 20i to 73i cm⁻¹, VASP's lay within 9 cm⁻¹ of it. Those tests had phonopy's usual interpolation, and not this one, which hasn't been tested against measurement. It's least sure for the softest sound waves, which it can make too stiff or too soft, above all in layers, chains or molecules."}, "notes": ["The LO–TO splitting is from Born charges and ε∞ found by perturbation theory in our DFT code with r²SCAN.", "The zone's boundary is listed only where a wave doubles the cell.", "A negative frequency is an imaginary one.", "Wavevectors q are in the reciprocal axes of the conventional cell.", "The remaining notes are on the crystal's structure and ground state.", "The gap in r²SCAN is typically 20 to 30% too narrow, by our tests."], "caution": "Some of these results are doubtful; see the notes after them.", "structure": {"cell": {"a": 9.573, "b": 5.412, "c": 9.428, "beta": 110.88}, "sites": [["K", "8f", 0.1267, 0.2337, 0.127], ["H", "8f", 0.2216, 0.2986, 0.4805], ["Se", "4e", 0, 0.7276, 0.25]], "relaxed_in": "r²SCAN", "starting_structure": "a calculated one from the Alexandria database"}, "values": {"has_imaginary_modes": null, "highest_frequency_cm-1": 4243, "optical_frequencies_at_gamma_cm-1": [-8, 2, 46, 56, 105, 105, 106, 110, 114, 114, 122, 122, 122, 125, 125, 126, 127, 249, 251, 255, 256, 366, 368, 391, 392, 4238, 4239], "frequencies_at_zone_boundary_cm-1": {"q = (1, 0, 0)": [-9, -7, 50, 52, 73, 73, 77, 80, 81, 104, 105, 110, 115, 121, 125, 126, 127, 136, 136, 154, 249, 250, 255, 256, 366, 369, 387, 391, 4239, 4239], "q = (1, 0, 1/2)": [-9, -9, 58, 58, 70, 70, 84, 84, 96, 96, 104, 104, 107, 107, 129, 129, 132, 132, 147, 147, 250, 250, 256, 256, 368, 368, 388, 388, 4239, 4239], "q = (1/2, 1/2, 0)": [-8, 7, 58, 60, 69, 70, 84, 84, 94, 96, 100, 104, 106, 109, 127, 130, 131, 132, 147, 147, 250, 250, 256, 256, 367, 367, 388, 390, 4239, 4241], "q = (1/2, 1/2, 1/2)": [-7, 4, 49, 54, 74, 75, 76, 78, 81, 105, 106, 110, 111, 120, 125, 125, 126, 134, 136, 153, 250, 250, 256, 256, 366, 369, 389, 390, 4238, 4243], "q = (0, 0, 1/2)": [7, 7, 32, 32, 38, 38, 62, 62, 106, 106, 110, 110, 117, 117, 124, 124, 125, 125, 157, 157, 251, 251, 256, 256, 368, 368, 391, 391, 4239, 4239]}, "dispersion_cm-1": {"(ζ, 0, 0)": {"ζ = 0": [0, 0, 0, 0, 2, 46, 56, 105, 105, 107, 110, 114, 114, 122, 122, 124, 125, 125, 127, 169, 249, 251, 256, 258, 366, 368, 391, 392, 4238, 4239], "ζ = 1/2*": [-19, -6, 35, 36, 62, 64, 71, 85, 94, 99, 106, 106, 113, 116, 125, 125, 130, 132, 146, 156, 249, 250, 256, 257, 368, 368, 390, 391, 4239, 4239], "ζ = 1": [-9, -7, 50, 52, 73, 73, 77, 80, 81, 104, 105, 110, 115, 121, 125, 126, 127, 136, 136, 154, 249, 250, 255, 256, 366, 369, 387, 391, 4239, 4239]}, "(0, ζ, 0)": {"ζ = 0": [-8, 0, 0, 0, 10, 46, 56, 105, 106, 106, 110, 114, 114, 122, 122, 125, 125, 126, 127, 169, 249, 251, 255, 258, 366, 368, 391, 392, 4238, 4239], "ζ = 1/4*": [-19, -12, 29, 35, 50, 60, 71, 85, 95, 105, 111, 111, 112, 118, 118, 124, 126, 138, 138, 161, 249, 250, 256, 257, 366, 368, 390, 391, 4239, 4240], "ζ = 1/2*": [-16, -2, 57, 60, 72, 79, 86, 88, 88, 90, 97, 99, 116, 117, 120, 127, 128, 141, 142, 145, 249, 250, 256, 256, 366, 368, 389, 389, 4239, 4242], "ζ = 1": [-9, -7, 50, 52, 73, 73, 77, 80, 81, 104, 105, 110, 115, 121, 125, 126, 127, 136, 136, 154, 249, 250, 255, 256, 366, 369, 387, 391, 4239, 4239]}, "(0, 0, ζ)": {"ζ = 0": [0, 0, 0, 1, 2, 46, 56, 105, 105, 106, 110, 114, 114, 122, 122, 125, 125, 125, 127, 169, 251, 251, 256, 256, 366, 368, 391, 392, 4238, 4239], "ζ = 5/24*": [-3, 7, 15, 17, 25, 43, 53, 96, 105, 105, 107, 113, 114, 118, 123, 125, 125, 126, 139, 167, 251, 251, 256, 256, 367, 368, 391, 392, 4238, 4239], "ζ = 1/4*": [-3, 8, 17, 20, 30, 42, 51, 91, 105, 106, 107, 113, 115, 118, 124, 125, 125, 126, 142, 166, 251, 251, 256, 256, 367, 368, 391, 392, 4238, 4239], "ζ = 1/2": [7, 7, 32, 32, 38, 38, 62, 62, 106, 106, 110, 110, 117, 117, 124, 124, 125, 125, 157, 157, 251, 251, 256, 256, 368, 368, 391, 391, 4239, 4239]}}, "density_of_states": {"bin_width_cm-1": 250, "percent_of_modes": [65, 23, 0, 0, 0, 0, 0, 0, 0, 0, 0, 0, 0, 0, 0, 0, 7], "percent_imaginary": 5.4}, "mean_frequency_cm-1": null, "zero_point_energy_meV_per_atom": null, "vibrational_entropy_J_per_K_mol_atoms": null, "isochoric_heat_capacity_J_per_K_mol_atoms": null}, "ground_state": {"method": "r²SCAN", "program": "our DFT code", "energy_above_hull_meV_per_atom": 0, "magnetic_order": "none"}, "notes_on_the_results": {"notes": ["The force constants are from frozen waves at 6 distinct wavevectors, on a superlattice that is at least 10 Å across. One more wave was calculated, where the interpolation was imaginary. 8 further waves were calculated apart, and the interpolation doesn't use them.", "For the interpolation, each force constant, apart from the dipoles' part, which is summed by Ewald's method, is shared among its pair's periodic images, with weights that fall as the seventh power of their distance, and the shares are then adjusted to meet Born and Huang's conditions of rotational invariance and zero stress. That leaves the modes at the superlattice's own wavevectors as they were calculated.", "Calculated apart, the lowest mode is 6i cm⁻¹ at q = (0, 2/3, 0), where the interpolation gives 18i, and 7i cm⁻¹ at q = (2/3, 0, −2/3), where the interpolation gives 17i, and 6i cm⁻¹ at q = (0, 2/5, 0), where the interpolation gives 14i, and 6i cm⁻¹ at q = (1/4, 1/4, 1/4), where the interpolation gives 15i, and 8i cm⁻¹ at q = (3/4, 1/4, −1/4), where the interpolation gives 18i, and 8i cm⁻¹ at q = (2/5, 0, −1/5), where the interpolation gives 22i, and 6i cm⁻¹ at q = (1/6, 1/2, 1/3), where the interpolation gives 12i, and 4i cm⁻¹ at q = (1/4, 0, 1/4), where the interpolation gives 10i, and 7i cm⁻¹ at q = (1/2, 1/4, −1/2), where the interpolation gives 16i.", "It isn't settled whether any mode is imaginary. The lowest calculated mode is 9i cm⁻¹ at the zone-boundary point q = (1, 0, 0). That mode's stiffness is within the calculation's noise of zero. It has 99% of its kinetic energy on H. H moves furthest.", "The optical frequencies at Γ are without the shift of the longitudinal modes, which takes none above the highest.", "The sums over the modes don't count as values, since they need every mode to be real, which is in doubt. With every imaginary mode, which is 5.4% of all, taken as a real one of the same size, the sums over the zone give a mean frequency of 428 cm⁻¹, a zero-point energy of 79.7 meV per atom, and at 298 K an entropy of 38.2 and a heat capacity of 21.8 J/(K·mol of atoms). The lowest gap in the spectrum runs from 171 to 249 cm⁻¹.", "The dispersion's lines are in the reciprocal axes of the conventional cell, and run from Γ up to the wave that doubles the primitive cell. A point with * is interpolated, which is least sure for the lowest branches, and can make a real mode imaginary, or an imaginary one real. At ζ = 0 the longitudinal modes have their shift for that direction. A mode with * that lies below the lowest calculated one may be the interpolation's own error. Here the interpolation may well make the lowest modes too soft."]}, "run_times": {"this_property": ["Our DFT code, r²SCAN single point, 25 runs (10 atoms): from 8 s (48 k-points) to 45 s (96 k-points) on 4 vCPUs (Intel Xeon), summing to 10 min.", "Our DFT code, r²SCAN single point, 173 runs: from 9 s (20 atoms, 36 k-points) to 1.8 min (80 atoms, 12 k-points) on 16 vCPUs (Intel Xeon), summing to 71 min.", "Our DFT code, r²SCAN DFPT permittivity and Born charges with their ground state (10 atoms, 50 k-points, further k-points of its own for the field's response): 15 s on 16 vCPUs (Intel Xeon).", "phonopy, phonon spectrum and thermal properties from given force constants (10 atoms): 5 s on 4 vCPUs (AMD EPYC).", "phonopy, phonon spectrum and thermal properties from given force constants (10 atoms): 27 s on 1 vCPU (Intel Xeon).", "phonopy, phonon density of states from given force constants (10 atoms): 11 s on 1 vCPU (Intel Xeon).", "phonopy, phonon dispersion from given force constants (10 atoms): 1 s on 1 vCPU (Intel Xeon).", "Together these used 20 vCPU-hours."]}}